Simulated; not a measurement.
{"material": "amorphous Sb₃₈Ge₂₃S₃₉", "family": "selector and phase-change alloys", "design": {"base": "Sb", "second": "Ge", "second_percent": 23, "third": "S", "third_percent": 39, "fourth": null, "fourth_percent": 0}, "nominal_atomic_percent": {"Ge": 23.0, "S": 39.0, "Sb": 38.0}, "method": "A learned potential (a NEP) cooled 6 melts of about 100 atoms (starting temperature 1200 K) at 0.7 K/ps, under 0.3 GPa, and another, PET-MAD, annealed them. r²SCAN+rVV10 then relaxed each glass's atoms and volume at 0 K. The melts were cooled under a load, which was chosen to bring six trial glasses near their measured densities. So fast a quench leaves more disorder than a real glass has, and the composition may really crystallise or unmix. The cells were relaxed in r²SCAN+rVV10 at one k-point, without spin, first by VASP and then more tightly by our DFT code, which moved a cell's atoms by up to 0.18 Å. The density, the neighbours, the spectrum and HSE06's levels are our DFT code's, of the cells as it left them. The moduli, the formation energy and any dielectric constant are VASP's, of the cells as VASP had left them. A cell counts as relaxed if no force is over 0.15 eV/Å. A learned potential proposes how the ions follow a strain or a field, and directions in which it slides are pinned. That can leave one cell's modulus a fifth too high. The moduli are Voigt's averages, an upper bound. Neighbours are counted within 0.4 Å of the sum of their covalent radii but not across four-membered rings, and their means are over the atoms. The mean bond length averages each kind of bond's median. The formation energy is from the elements' crystals and molecules, whose runs had their own cutoff and k-meshes, with no correction. The electrons' responses are plain r²SCAN's. The spectrum is our DFT code's, of independent electrons on a 2×2×2 mesh, with the empty bands raised by HSE06's shift. Tauc's line is fitted where α is 100,000 to 400,000 per cm. The index is at 1550 nm, from that spectrum alone. The index leaves out the defects' absorption, below the Tauc gap or under 0.25 eV in r²SCAN. A nearly gapless cell's index can be a fifth from the others'. In plain r²SCAN the mean gap of the cells is 0.43 eV at Γ, but 0.22 eV on the spectrum's mesh, so a gap at Γ can overstate a cell's band gap.", "check_against_measurements": {"summary": "Against measurements on chalcogenide films and glasses, this method's mean error, and its root-mean-square error in a change, were: density 3% low and 4% (32 cases, and 1 with no value); Young's modulus 14% low and 20% (32 cases); index 7% high and 11% (18 cases); dielectric constant κ 4% high and 24% (8 cases, and 2 with no value); Tauc gap 22% low and 29% (27 cases). Over amorphous materials of all sorts, they were 1% high and 2% for 50 bond lengths, and 1% high and 13% for 53 coordination numbers. Between like materials the Tauc gap did no better than predicting no change. There were too few cases to judge dielectric constant κ. No formation energy or thermal conductivity was compared. The check didn't have our DFT code's relaxation, spectra and levels, so the errors with those are untested.", "properties": {"density": {"bar": "met", "least_change_taken_as_resolved": "10%"}, "Young's modulus": {"bar": "missed, with an error in a change of 20%, against a bar of 13% and 44% for predicting no change", "least_change_taken_as_resolved": "22%"}, "refractive index": {"bar": "missed, with an error in a change of 11%, against a bar of 3.5% and 22% for predicting no change", "least_change_taken_as_resolved": "13%"}, "mean bond length": {"bar": "missed, with an error in a change of 2.7% among films, against a bar of 2% and 22% for predicting no change", "least_change_taken_as_resolved": "4%"}, "mean coordination number": {"bar": "missed, with an error in a change of 13% (15% among films), against a bar of 10% and 69% for predicting no change", "least_change_taken_as_resolved": "17%"}}, "failed": {"Tauc gap, between like materials": "an error in a change of 29%, against a bar of 9% and 24% for predicting no change"}}, "density_g_per_cm3": {"mean": 4.6, "standard_error": 0.028, "cells": 6}, "youngs_modulus_gpa": null, "refractive_index": null, "tauc_gap_ev": {"mean": 0.65, "standard_error": 0.056, "cells": 6}, "mean_coordination": {"mean": 2.863, "standard_error": 0.006, "cells": 6}, "mean_bond_length_angstrom": {"mean": 2.54, "standard_error": 0.002, "cells": 6}, "formation_energy_ev_per_atom": {"mean": -0.084, "standard_error": 0.003, "cells": 6}, "reuss_lower_bound_on_youngs_modulus_gpa": null, "neighbours": {"Ge": {"Ge": {"number": 0.522, "median_distance_angstrom": 2.517}, "S": {"number": 2.355, "median_distance_angstrom": 2.28}, "Sb": {"number": 0.848, "median_distance_angstrom": 2.7}}, "S": {"Ge": {"number": 1.389, "median_distance_angstrom": 2.28}, "Sb": {"number": 0.744, "median_distance_angstrom": 2.495}}, "Sb": {"Ge": {"number": 0.513, "median_distance_angstrom": 2.7}, "S": {"number": 0.763, "median_distance_angstrom": 2.495}, "Sb": {"number": 1.816, "median_distance_angstrom": 2.901}}}, "spectrum": {"note": "Near and below the gap it includes the defect states that so fast a quench leaves. There one cell's transition can dominate, and so coarse a mesh can exaggerate it. Points that those lowest transitions dominate are left out.", "photon_energy_ev": [0.1, 1.1, 1.6, 2.1, 2.6, 3.1, 3.6], "epsilon_2": [0.0, 5.897, 7.724, 10.222, 12.001, 13.017, 13.056]}, "each_cells_hse06_gap_between_levels_at_gamma_ev": [0.568, 0.434, 0.668, 0.691, 0.505, 0.748], "hse06_shift_of_the_spectrum_ev": 0.274, "each_cells_refractive_index": [4.1, 3.951, 3.943, null, 4.041, 4.256], "notes_on_the_results": {"why_null": "Values of refractive_index and each_cells_refractive_index that aren't known to be sound are left out. Values of youngs_modulus_gpa and reuss_lower_bound_on_youngs_modulus_gpa that aren't known to be sound are left out.", "remarks": ["Cell 1 gave no response to a field. As VASP had left it, its Born charges missed their sum rule by over 0.1 e an atom, as a stalled run's can, and it is left out.", "Cell 2 gave no response to a field. As VASP had left it, its gap in r²SCAN is under 0.25 eV, which is too narrow for a finite field.", "Cell 4 gave no response to a field. As VASP had left it, its gap in r²SCAN is under 0.25 eV on the spectrum's finer mesh, which is too narrow for a finite field, and its response is left out.", "HSE06's highest filled and lowest empty levels at Γ may be a defect's.", "HSE06's shift is how much further apart it puts the six levels on each side of the gap, on average, than r²SCAN does.", "Tauc's line is fitted to the cells' mean r²SCAN spectrum of independent electrons, raised by HSE06's shift, where α is 100,000 to 400,000 cm⁻¹.", "The cells that have a spectrum have a mean density of 4.600 g/cm³."]}, "run_times": ["melt and quench on a learned NEP in LAMMPS, and an anneal on PET-MAD-S 1.6, 6 runs (100 atoms): 1,055 to 1,118 s each on 4 vCPUs (AMD EPYC).", "r²SCAN+rVV10 relaxation in our DFT code, 6 runs (100 atoms): 60 to 108 s each on 8 vCPUs (AMD EPYC).", "r²SCAN optical spectrum and HSE06 levels in our DFT code, 6 runs (100 atoms): 86 to 161 s each on 16 vCPUs (AMD EPYC, Intel Xeon)."]}